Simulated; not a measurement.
{"formula": "Cs2EuMgSb2", "space_group": "P-4m2", "property": "magnetic ground state among collinear orders", "method": {"name": "r²SCAN+rVV10", "program": "dft", "known_error": "On compounds whose moments are Eu's in our tests, it told rightly whether a magnet has a net moment or is an antiferromagnet in 40 of 65, gave a net moment to 25 of the 51 antiferromagnets, and gave moments to all 6 that have no magnetic order. Its competing phases and elements may have used any of our builds. Put on one zero, their energies agreed within 0.13 meV per atom in nine of ten, but about one magnetic run in fifty ended in another state."}, "notes": ["The moments are spins alone, and a site's is that within a sphere whose radius is about 0.4 of its atom's shortest bond.", "The values with spin–orbit coupling rest on a further run, with no atom moved and the spins started along c. All the others leave it out.", "r²SCAN can make the volume of a compound of divalent Eu 5% too small.", "r²SCAN puts europium's filled 4f states too high, so the real gap may be much wider than r²SCAN's.", "The ground state's two gaps alone don't show whether spin–orbit coupling has inverted the bands.", "With spin–orbit coupling a gap in r²SCAN+rVV10 is usually too narrow, unless the bands are inverted, so it needn't be nearer the real one than the gap without."], "caution": "Some of these results are doubtful; see the notes after them.", "structure": {"cell": {"a": 5.225, "c": 8.867}, "sites": [["Cs", "2g", 0, 0.5, 0.3622], ["Eu", "1a", 0, 0, 0], ["Mg", "1b", 0.5, 0.5, 0], ["Sb", "2g", 0, 0.5, 0.8088]], "relaxed_in": "r²SCAN+rVV10", "starting_structure": "a calculated one from the Open Quantum Materials Database"}, "values": {"magnetic_order": "antiferromagnetic", "kind_of_order_is_decided_in_this_method": true, "net_moment_μB_per_formula_unit": 0.0, "site_moments_μB": {"Eu": [6.87, -6.87]}, "with_spin_orbit": {"sizes_of_spin_moments_μB": {"Eu": 6.83}}, "without_it_on_the_same_k_points": {"sizes_of_spin_moments_μB": {"Eu": 6.87}}, "list_of_orders": [{"order": "the ground state's order (spins opposed in all of the Eu–Eu pairs at 5.23 Å and none at 8.87 Å)", "energy_meV_per_magnetic_atom": -4.8}, {"order": "spins opposed in all of the Eu–Eu pairs at 5.23 Å and all at 8.87 Å", "energy_meV_per_magnetic_atom": -4.7}, {"order": "spins opposed in half of the Eu–Eu pairs at 5.23 Å and none at 8.87 Å", "energy_meV_per_magnetic_atom": -2.3}, {"order": "spins opposed in half of the Eu–Eu pairs at 5.23 Å and all at 8.87 Å", "energy_meV_per_magnetic_atom": -2.2}, {"order": "parallel spins", "energy_meV_per_magnetic_atom": 0}]}, "ground_state": {"method": "r²SCAN+rVV10", "program": "dft", "energy_above_hull_meV_per_atom": 10}, "notes_on_the_results": {"notes": ["By their coarse meshes of k-points, the list's energies can be several meV off.", "Spins are opposed in all of the Eu–Eu pairs at 5.23 Å and in none at 7.39 Å. The spins form alternating (110) layers, 3.7 Å apart.", "This is the lowest state found from six collinear starts. The list's distances and energies, per Eu, are from rougher runs with fewer k-points, on the structure relaxed from parallel spins. With the full k-points, and relaxed only where that promised a gain, this state lies 4.3 meV per Eu below parallel spins. Relaxing this order promised next to no gain, so its structure is the one to which the parallel start relaxed. The list leaves out further states, from −0.2 up."]}}